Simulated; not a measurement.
{"formula": "AgNiScF6", "space_group": "P-31c", "property": "band gap", "method": {"name": "HSE06, without phonons or spin–orbit coupling", "program": "dft", "known_error": "In our tests on 44 magnetic insulators of 3d metals, HSE06 missed the measured gap, mostly an edge of absorption, by 0.7 eV on average, and was usually too wide."}, "notes": ["Excitations within a partly filled d shell can absorb light far below this gap.", "The remaining notes are on the crystal's structure and ground state.", "r²SCAN+U can choose the wrong magnetic order, or give one to a crystal that really has none."], "caution": "The crystal's structure or ground state is in some doubt; see the notes after the results.", "structure": {"cell": {"a": 5.392, "c": 10.129}, "sites": [["Ag", "2b", 0, 0, 0], ["Ni", "2c", "1/3", "2/3", 0.25], ["Sc", "2d", "2/3", "1/3", 0.25], ["F", "12i", 0.0018, 0.3704, 0.1436]], "relaxed_in": "r²SCAN+U (U = 2.4 eV on Ni)", "starting_structure": "a calculated one from the Alexandria database"}, "values": {"band_gap_eV": 4.99, "gap_type": "direct", "valence_top_at": "Γ", "conduction_bottom_at": "Γ", "least_direct_gap_eV": 4.99, "sizes_of_the_largest_moments_within_atomic_spheres_μB": {"Ni": 1.76}}, "ground_state": {"method": "r²SCAN+U", "program": "dft", "energy_above_hull_meV_per_atom": 53, "band_gap_eV": 3.42, "magnetic_order": "ferromagnetic", "kind_of_order_is_decided_in_this_method": false}, "notes_on_the_results": {"notes": ["Both edges belong to the majority spin.", "The remaining notes are on the crystal's structure and ground state.", "The magnetic order is undecided, since the lowest states are too close to rank with confidence."]}, "run_times": {"this_property": ["HSE06 single point with band energies (18 atoms, 32 k-points, bands at 4 k-points, spin-polarised): 56 s on 16 vCPUs (AMD EPYC)."]}}